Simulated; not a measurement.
{"formula": "Sc5Pd4Al", "space_group": "P4/mmm", "property": "optical response and colour of a metal", "method": {"name": "r²SCAN", "program": "dft", "known_error": "In our tests on 21 metals, its reflectance near 633 nm missed the measured one by 4 percentage points in the median, but by 19 to 28 in copper, TiN and AuAl₂, and in an earlier test by 38 in VN."}, "notes": ["The spectrum is that of independent particles, without local fields or spin–orbit coupling. The free electrons' damping isn't calculated, but taken as 0.1 eV. The transitions between bands are smeared by 0.1 eV, and their lifetimes, which would smooth peaks and dips, are left out.", "A reflectance is a flat surface's at normal incidence, and the colour is that of its mirror reflection in daylight. They and ε are means over polarisations. The film is free-standing and has that mean ε, and the sunlight is AM1.5G. The sphere is far smaller than the wavelength, and a value for a range is a mean over photon energy. The dip is the lowest clear local minimum from 390 to 750 nm, and its place is only rough.", "The lowest plasmon is taken as the first energy at which ε₁ rises through zero with an ε₂ under 2, or under 5 if that zero is sharp. The strongest peak of energy loss can lie far higher. Over 8 eV ε₁ often grazes zero, so the plasmon can be many eV wide, and another zero could have counted. Its energy hasn't been tested against measurement."], "values": {"unscreened_plasma_energy_of_free_electrons_eV": 5.13, "least_unscreened_plasma_energy_over_polarisations_eV": 4.08, "polarisation_of_plasmon_and_onset": "across c", "lowest_plasmon_eV": 11.34, "interband_onset_eV": null, "reflectance_percent": {"450 nm": 31, "550 nm": 46, "633 nm": 55, "650 nm": 56}, "permittivity_at_633_nm": {"ε1": -4.9, "ε2": 10}, "dip_in_reflectance": {"wavelength_nm": 420, "reflectance_percent": 28}, "interband_ε2": {"0.5 eV": 61, "0.75 eV": 34, "1 eV": 24, "1.25 eV": 13, "1.5 eV": 11, "2 eV": 9.4, "3 eV": 6.2, "5 eV": 13}, "plasmonic_quality_−ε1/ε2_at_633_nm": 0.48, "colour_CIELAB": {"L*": 74, "a*": 1, "b*": 17, "C*": 17}, "sunlight_absorbed_by_an_opaque_piece_percent": 41, "daylight_through_a_10_nm_film_percent": 45, "width_of_hyperbolic_range_eV": 0.0, "absorption_of_a_small_sphere_in_water_um2_per_um3": {"400 to 700 nm": 27, "700 to 1350 nm": 7.4}, "mean_interband_ε2_from_800_to_2500_nm": 27}, "structure": {"cell": {"a": 3.303, "c": 16.677}, "sites": [["Sc", "1a", 0, 0, 0], ["Sc", "2g", 0, 0, 0.1974], ["Sc", "2g", 0, 0, 0.393], ["Pd", "2h", 0.5, 0.5, 0.0996], ["Pd", "2h", 0.5, 0.5, 0.2992], ["Al", "1d", 0.5, 0.5, 0.5]], "relaxed_in": "r²SCAN", "starting_structure": "a calculated one from the Alexandria database"}, "ground_state": {"method": "r²SCAN", "program": "dft", "energy_above_hull_meV_per_atom": 11, "magnetic_order": "none"}, "notes_on_the_results": {"notes": ["The free electrons' plasma energy is 5.13 eV (5.6 across c and 4.1 along c). The plasmon is given for light polarised across c, where the crystal conducts best. That polarisation's ε₁ first rises through zero at 2.68 eV, but with an ε₂ of 6.4 that is too damped to count as a plasmon. The lowest zero that is sharp, or has little loss, is the plasmon at 11.34 eV.", "Up to 8 eV, the mean ε₂ of the transitions between bands has a local peak of 16 at 4.7 eV. For light polarised across c, the ε₂ of the transitions between bands is already over 1 at 0.3 eV, the lowest energy that is looked at, so no onset is given. A clear window, in which it stays under 1 just above the plasmon, is looked for only where the plasmon lies under 5 eV.", "At 633 nm, depending on the polarisation, it reflects 56% across c and 52% along c, a contrast of 4 points.", "Between 0.5 and 5 eV, a small sphere of it in water absorbs with its most prominent peak at 2.62 eV, where its cross-section for each volume is 34 μm² per μm³ and ε is −0.53 + 6.8i for the polarisation that absorbs most. By 5 eV that cross-section has risen further, to 42. The sphere's plasmon needs ε₁ near −3.5 and a small ε₂.", "From 2.59 eV to 2.68 eV, ε₁ is negative for one polarisation and positive for another. But to count as hyperbolic it has to be larger in size than ε₂ in both, and no such range is 0.05 eV wide. Within that stretch it comes nearest at 2.64 eV, where ε is −0.37 + 6.6i across c and 0.33 + 6.1i along c."]}, "run_times": {"this_property": ["r²SCAN single point with independent-particle optics (10 atoms, 324 k-points, 162-point k-mesh for the optics, 168 bands, k·p interpolation between the k-points): 90 s on 4 vCPUs (AMD EPYC)."]}}